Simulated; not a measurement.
{"formula": "Ce2P3N7", "space_group": "C2/c", "property": "electric field gradients and quadrupole couplings", "method": {"name": "r²SCAN", "program": "dft", "known_error": "In our tests on 74 crystals, none a known magnet or with a U, 83 quadrupole couplings lay typically 10% from the measured ones, but small ones can be far off, and in four salts with nearly degenerate d orbitals Fe's Mössbauer splittings were mostly 1.6 to 3 times too large."}, "notes": ["The gradients are for atoms at rest. Vzz is the tensor's principal value of largest size. A coupling is the size of eQVzz/h, for the isotope's tabulated quadrupole moment Q (Stone, IAEA, INDC(NDS)-0833, 2021). A site's number counts its element's sites in the structure's order.", "Spin–orbit coupling is left out, which can move the gradients at and beside Ce. In our tests it moved some heavy elements' by next to nothing, and Bi's in Bi₂Se₃ by over half.", "The gradients are those of the magnetic state, whose order, uneven filling of the orbitals or slight distortion can give a site a gradient or an asymmetry that the structure's symmetry forbids. Where it makes a site's atoms differ, the largest is given. An NQR line leaves out the hyperfine field of that order, which would split it.", "The remaining notes are on the crystal's structure and ground state.", "r²SCAN leaves the 4f electron of trivalent Ce at the Fermi level, which can make an insulator a metal. A partly filled 4f shell has several states in r²SCAN, and a calculation can end in one that is up to 0.1 eV per atom above the lowest.", "Beside the open 4f shell of trivalent Ce, Eu or Yb, the gap in r²SCAN usually opens at the 4f levels, and was 4 to 8 times too narrow in our tests on five oxides.", "r²SCAN can choose the wrong magnetic order, or give one to a crystal that really has none."], "caution": "Some of these results are doubtful; see the notes after them.", "values": {"sites": {"Ce": {"Vzz_1e21_V_per_m2": null}, "P1": {"Vzz_1e21_V_per_m2": 1.91, "asymmetry": 0.58}, "P2": {"Vzz_1e21_V_per_m2": -3.61, "asymmetry": 0.1}, "N1": {"Vzz_1e21_V_per_m2": 4.38, "asymmetry": 0.32, "Vzz_axis": "at 27° to its shortest bond (to P)", "isotope": "14N", "quadrupole_coupling_size_MHz": 2.16, "highest_NQR_line_MHz": 1.8}, "N2": {"Vzz_1e21_V_per_m2": 4.9, "asymmetry": 0.9, "Vzz_axis": "at 31° to its shortest bond (to P)", "isotope": "14N", "quadrupole_coupling_size_MHz": 2.42, "highest_NQR_line_MHz": 2.36}, "N3": {"Vzz_1e21_V_per_m2": 3.04, "asymmetry": 0.46, "Vzz_axis": "along b (towards a neighbouring P)", "isotope": "14N", "quadrupole_coupling_size_MHz": 1.5, "highest_NQR_line_MHz": 1.3}, "N4": {"Vzz_1e21_V_per_m2": 5.01, "asymmetry": 0.8, "Vzz_axis": "at 28° to its shortest bond (to P)", "isotope": "14N", "quadrupole_coupling_size_MHz": 2.48, "highest_NQR_line_MHz": 2.35}}}, "structure": {"cell": {"a": 7.816, "b": 10.282, "c": 7.803, "beta": 111.24}, "sites": [["Ce", "8f", 0.2255, 0.0405, 0.4803], ["P", "4e", 0, 0.743, 0.25], ["P", "8f", 0.1134, 0.2738, 0.1336], ["N", "4e", 0, 0.3464, 0.25], ["N", "8f", 0.0281, 0.3491, 0.9299], ["N", "8f", 0.1054, 0.1202, 0.1329], ["N", "8f", 0.177, 0.1621, 0.7723]], "relaxed_in": "r²SCAN", "starting_structure": "a calculated one from the Open Quantum Materials Database"}, "ground_state": {"method": "r²SCAN", "program": "dft", "energy_above_hull_meV_per_atom": 0, "magnetic_order": "ferromagnetic", "kind_of_order_is_decided_in_this_method": false}, "notes_on_the_results": {"notes": ["In 10²¹ V/m², Vzz comes out as +9.06 (asymmetry 0.35) at Ce. That isn't given as a value, since the f shell may be partly filled, and this calculation can't be relied on for which of its orbitals are filled.", "By Löwdin's projections, N1's p orbital along the axis of Vzz holds 1.32 electrons, and the two across it 1.57 each on average; N2's p orbital along the axis of Vzz holds 1.30 electrons, and the two across it 1.57 each on average; N4's p orbital along the axis of Vzz holds 1.31 electrons, and the two across it 1.57 each on average. These counts move charge from anions to cations, so they compare only between sites with like neighbours, and to about 0.03 electron. In our tests such counts followed large changes of a gradient, but not always those of about 10%.", "Where the asymmetry is near 1, Vzz's sign and axis say little.", "The remaining notes are on the crystal's structure and ground state.", "The magnetic order is undecided, since the lowest states are too close to rank with confidence.", "The gap depends on the order: in r²SCAN and on the same k-points, another state, with a net moment of 1.0 μB per formula unit, has a gap that is 0.09 eV wider."]}, "run_times": {"this_property": ["r²SCAN single point with electric field gradients (24 atoms, 144 k-points, spin-polarised): 3.0 min on 16 vCPUs (Intel Xeon).", "r²SCAN single point (24 atoms, 144 k-points, spin-polarised): 3.2 min on 16 vCPUs (Intel Xeon).", "Together these used 99 vCPU-minutes."]}}